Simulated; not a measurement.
{"formula": "Ag2GeTe3", "space_group": "Cc", "property": "orbital make-up of the electronic states", "method": {"name": "r²SCAN+rVV10, with Löwdin's projections of the states", "program": "our DFT code", "known_error": "In our tests on 61 crystals, our DFT code and VASP agreed within 0.05 eV on a centre and 1 point on a share nine times in ten, but another choice of orbitals often changes a share by 10 to 60% of itself, and typically moves a centre by 0.1 eV, or by 0.3 for an early metal's d and 0.7 for a metal's p."}, "notes": ["Our DFT code projects the states on free atoms' orbitals, made orthogonal by Löwdin's method, and our own script averages over energy, so counts and shares are approximate.", "A shell's centre is the mean energy of the middle 80% of its filled states, over all its element's atoms, and its marks are the means around their 10% and 90% points. Its count includes its share of the bonds, so a formally empty shell has one too.", "Energies are from the valence-band top, and states are counted down to −12 eV, or −17 for Ge 4s, Ge 4p, Te 5s and Te 5p. A shell may have gaps between its marks, so its centre is a mean and needn't be a level. Weight in a distant band can pull a mark far out, and the centre too.", "The shares of the highest filled and the lowest empty state are means over any states that are degenerate with them. Those within 0.3 eV can differ, since a flatter band nearby can outweigh that state.", "The rest of the states lies in shells that aren't named, such as most elements' outer s, or in no orbital, as between the atoms. Most metals' empty p shells aren't projected on, so their neighbours' counts and shares take in part of that weight.", "These states are calculated without spin–orbit coupling, which would split Te 5p, and could mix or swap the make-up of the band edges.", "The remaining notes are on the crystal's structure and ground state.", "r²SCAN+rVV10 puts Cu's and Ag's filled d levels too high, so such a compound's gap is typically 0.6 to 1.1 eV too narrow, and can close.", "With spin–orbit coupling a gap in r²SCAN+rVV10 is usually too narrow, so it needn't be nearer the real one than the gap without."], "caution": "The crystal's structure or ground state is in some doubt; see the notes after the results.", "structure": {"cell": {"a": 7.511, "b": 13.502, "c": 7.538, "beta": 106.66}, "sites": [["Ag", "4a", 0, 0.0944, 0], ["Ag", "4a", 0.0467, 0.2652, 0.5506], ["Ge", "4a", 0.0449, 0.4183, 0.0446], ["Te", "4a", 0.4241, 0.2384, 0.6669], ["Te", "4a", 0.4011, 0.4153, 0.1213], ["Te", "4a", 0.397, 0.073, 0.174]], "relaxed_in": "r²SCAN+rVV10", "starting_structure": "a calculated one from the Open Quantum Materials Database"}, "values": {"filled_shells": {"Ag 4d": {"electrons_per_atom": 9.9, "centre_eV": -4.13, "lower_mark_eV": -4.9, "upper_mark_eV": -2.5}, "Ge 4s": {"electrons_per_atom": 1.5, "centre_eV": -9.61, "lower_mark_eV": -13.0, "upper_mark_eV": -5.8}, "Ge 4p": {"electrons_per_atom": 2.4, "centre_eV": null, "lower_mark_eV": null, "upper_mark_eV": -2.0}, "Te 5s": {"electrons_per_atom": 1.8, "centre_eV": -11.44, "lower_mark_eV": -12.8, "upper_mark_eV": -6.4}, "Te 5p": {"electrons_per_atom": 4.4, "centre_eV": -2.91, "lower_mark_eV": -5.5, "upper_mark_eV": -0.7}}, "shares_within_0.3_eV_of_the_valence_band_top_percent": {"Te 5p": 77, "Ag 4d": 17, "Ge 4p": 2, "Te 5s": 1, "Ge 4s": 1, "the rest": 3}, "shares_within_0.3_eV_of_the_conduction_band_bottom_percent": {"Te 5p": 60, "Ge 4s": 19, "Ag 4d": 5, "Te 5s": 5, "Ge 4p": 4, "the rest": 7}, "shares_of_the_highest_filled_state_percent": {"Te 5p": 77, "Ag 4d": 16, "Ge 4p": 2, "Ge 4s": 1, "the rest": 3}, "shares_of_the_lowest_empty_state_percent": {"Te 5p": 59, "Ag 4d": 10, "Ge 4s": 10, "Te 5s": 8, "Ge 4p": 2, "the rest": 11}}, "ground_state": {"method": "r²SCAN+rVV10", "program": "our DFT code", "energy_above_hull_meV_per_atom": 13, "magnetic_order": "none"}, "notes_on_the_results": {"notes": ["Part of Ge 4p lies far down, among the s bands, which pull its lower mark down to −11.6 eV, and can pull its centre too, which comes out at −4.88 eV, so neither is given as a value.", "The remaining notes are on the crystal's structure and ground state.", "The crystal's relaxation moved far from the starting structure."]}, "run_times": {"this_property": ["Our DFT code, r²SCAN+rVV10 single point with density of states (12 atoms, 100 k-points, 648-point k-mesh for the density of states): 58 s on 16 vCPUs (AMD EPYC)."]}}